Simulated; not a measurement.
{"formula": "MgScHfS4", "space_group": "Imma", "property": "electric field gradients and quadrupole couplings", "method": {"name": "r²SCAN", "program": "dft", "known_error": "In our tests on 74 crystals, 83 quadrupole couplings of various elements lay typically 10% from the measured ones, and within 25% four times in five, though small ones can be far off."}, "notes": ["The gradients are for atoms at rest. Vzz is the tensor's principal value of largest size. A coupling is the size of eQVzz/h, for the isotope's tabulated quadrupole moment Q (Stone, IAEA, INDC(NDS)-0833, 2021). A site's number counts its element's sites in the structure's order.", "Spin–orbit coupling is left out, which can move the gradients at and beside Hf. In our tests it moved some heavy elements' by next to nothing, and Bi's in Bi₂Se₃ by over half."], "caution": "Some of these results are doubtful; see the notes after them.", "structure": {"cell": {"a": 7.393, "b": 7.594, "c": 10.656}, "sites": [["Mg", "4e", 0, 0.25, 0.6251], ["Sc", "4a", 0, 0, 0], ["Hf", "4c", 0.25, 0.25, 0.25], ["S", "8h", 0, 0.0136, 0.2442], ["S", "8i", 0.2376, 0.25, 0.0099]], "relaxed_in": "r²SCAN", "starting_structure": "a calculated one from the Alexandria database"}, "values": {"sites": {"Mg": {"Vzz_1e21_V_per_m2": -0.12, "asymmetry": 0.14, "isotope": "25Mg", "quadrupole_coupling_size_MHz": 0.572, "highest_NQR_line_MHz": 0.171}, "Sc": {"Vzz_1e21_V_per_m2": 0.42, "asymmetry": 0.93, "Vzz_axis": "at 72° to its shortest bond (to S)", "isotope": "45Sc", "quadrupole_coupling_size_MHz": 2.21, "highest_NQR_line_MHz": 0.43}, "Hf": {"Vzz_1e21_V_per_m2": -3.4, "asymmetry": 0.47, "isotope": "177Hf", "quadrupole_coupling_size_MHz": 277, "highest_NQR_line_MHz": 58.0}, "S1": {"Vzz_1e21_V_per_m2": 1.45, "asymmetry": 0.42, "isotope": "33S", "quadrupole_coupling_size_MHz": 2.44, "highest_NQR_line_MHz": 1.25}, "S2": {"Vzz_1e21_V_per_m2": 1.55, "asymmetry": 0.14, "isotope": "33S", "quadrupole_coupling_size_MHz": 2.6, "highest_NQR_line_MHz": 1.3}}}, "ground_state": {"method": "r²SCAN", "program": "dft", "energy_above_hull_meV_per_atom": 39, "magnetic_order": "none"}, "notes_on_the_results": {"notes": ["At Sc, a coarser mesh of k-points changes the gradient by 5%.", "At Mg, Hf, S1 and S2, a coarser mesh of k-points may change the gradient by up to a quarter, or by 0.04 × 10²¹ V/m² where it is small.", "Where the asymmetry is near 1, Vzz's sign and axis say little."]}, "run_times": {"this_property": ["r²SCAN single point with electric field gradients, 2 runs (14 atoms): 17 s (300 k-points) and 20 s (9×9×9 k-mesh) on 16 vCPUs (AMD EPYC)."]}}